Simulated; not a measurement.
{"formula": "Na2AgInF6", "space_group": "R3", "property": "refractive index and optical absorption", "method": {"name": "r²SCAN by independent particles, moved to HSE06's gap, without excitons, local fields, phonons or spin–orbit coupling", "program": "dft", "known_error": "In our tests on 54 crystals with direct gaps over 1.2 eV, it missed the refractive index measured below the gap by 3% on average, while Abbe numbers were about a quarter too high, and absorption near the edge was often only half the measured."}, "notes": ["The onsets rest on HSE06's gap, which is too narrow in such halides, and leave out excitons, which lower a real edge and so take back part of that error. In our tests on five, that gap lay from 1.5 eV under the measured edge of absorption to 0.3 above it.", "The remaining notes are on the crystal's structure and ground state.", "r²SCAN puts Cu's and Ag's filled d levels too high, so such a compound's gap is typically 1 to 2 eV too narrow, and can close."], "caution": "Some of these results are doubtful; see the notes after them.", "structure": {"cell": {"a": 5.763, "c": 15.151}, "sites": [["Na", "3a", 0, 0, 0], ["Na", "3a", 0, 0, 0.4884], ["Ag", "3a", 0, 0, 0.2119], ["In", "3a", 0, 0, 0.6955], ["F", "9b", 0.0071, 0.3647, 0.4283], ["F", "9b", 0.0191, 0.7324, 0.6054]], "relaxed_in": "r²SCAN", "starting_structure": "a calculated one from the Alexandria database"}, "values": {"refractive_index_at_long_wavelengths": 1.46, "electronic_permittivity": 2.14, "refractive_index_at_589_nm": 1.48, "refractive_index_at_589_nm_by_polarisation": {"across c": 1.48, "along c": 1.47}, "birefringence_at_long_wavelengths": 0.001, "birefringence_at_589_nm": 0.001, "abbe_number": 58, "onset_of_direct_absorption_at_1_per_μm_eV": 4.8, "onset_above_band_gap_eV": 0.72, "onset_of_direct_absorption_at_10_per_μm_eV": 7.2, "direct_absorption_at_589_nm_per_μm": 0, "efficiency_of_an_ideal_solar_cell_0.5_μm_thick_by_direct_absorption_percent": 0.0}, "ground_state": {"method": "r²SCAN", "program": "dft", "energy_above_hull_meV_per_atom": 22, "magnetic_order": "none"}, "notes_on_the_results": {"notes": ["Every transition is moved up by 1.50 eV, which makes the least direct gap 4.09 eV, as in HSE06. That is also its band gap, to within 0.02 eV.", "The transition across r²SCAN's least direct gap, at Γ, is weak: its Kane energy 2|p|²/m is 0.01 eV, as a mean over polarisations (0.02 across c and 0.00 along c). That is summed over the 2 transitions within about 0.03 eV of the lowest. The first transition at that point whose mean Kane energy is 1 eV or more lies 2.87 eV higher.", "Direct absorption that is under 1 per μm, but can still matter in a thick piece, begins at the least direct gap of 4.09 eV.", "The polarisations' onsets lie close together: their spread, from where one reaches 1 per μm to where all do, is 0.04 eV.", "Up to 11 eV, the mean ε₂, smoothed by 0.1 eV, has a peak of 1.4 at 9.8 eV.", "Spin–orbit coupling, which is left out, narrows the band gap by 0.10 eV, and may move the onsets by as much."]}, "run_times": {"this_property": ["HSE06 single point (10 atoms, 4×4×4 k-mesh): 28 s on 16 vCPUs (Intel Xeon).", "r²SCAN single point with independent-particle optics (10 atoms, 5×5×5 k-mesh, 78 bands, k·p interpolation between the k-points): 54 s on 4 vCPUs (Intel Xeon).", "r²SCAN single point with independent-particle optics (10 atoms, 5×5×5 k-mesh, 1 k-point for the optics, 17 empty bands): 21 s on 4 vCPUs (Intel Xeon).", "Together these used 12 vCPU-minutes."]}}